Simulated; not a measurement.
{"formula": "ScHf2Ni9", "space_group": "P4/mmm", "property": "relaxed structure and formation energy", "method": {"name": "r²SCAN", "program": "dft", "known_error": "On alloys and other crystals with few anions or none in our tests, it missed measured formation enthalpies by 0.05 eV per atom and volumes by 1.5% on average. Its competing phases and elements may have used any of our builds. Put on one zero, their energies agreed within 0.13 meV per atom in nine of ten, but about one magnetic run in fifty ended in another state."}, "notes": ["A learned potential took the relaxation's first steps, and DFT finished it. No distortion of lower symmetry was looked for, except any that an order of spins or orbitals brings, so the crystal may be unstable against one.", "The values with spin–orbit coupling rest on a further run, with no atom moved and the spins started along c. All the others leave it out.", "The hull is built from a list of measured and predicted phases of these elements, in the same method. Most of those were relaxed by a learned potential and then loosely by DFT, which in a few left the potential's cell as it was.", "In our tests the cohesive energies of 22 transition metals missed by 0.4 eV per atom on average, and a compound carries its elements' errors in proportion.", "The states at the Fermi level are averaged over about 0.1 eV.", "A label such as Ni1 counts that element's sites, in the structure's order.", "The formation energy is relative to hcp Sc (ferromagnetic in r²SCAN, unlike the real metal; the moments lower that metal by about 40 meV per Sc atom), hcp Hf and ferromagnetic fcc Ni."], "caution": "Some of these results are doubtful; see the notes after them.", "structure": {"cell": {"a": 3.683, "c": 11.056}, "sites": [["Sc", "1a", 0, 0, 0], ["Hf", "2g", 0, 0, 0.3314], ["Ni", "1c", 0.5, 0.5, 0], ["Ni", "2e", 0, 0.5, 0.5], ["Ni", "2h", 0.5, 0.5, 0.3343], ["Ni", "4i", 0, 0.5, 0.1668]], "relaxed_in": "r²SCAN", "before_relaxation": {"source": "a calculated one from the Alexandria database", "space_group": "P4/mmm", "cell": {"a": 3.721, "c": 11.153}, "sites": [["Sc", "1a", 0, 0, 0], ["Hf", "2g", 0, 0, 0.3313], ["Ni", "1c", 0.5, 0.5, 0], ["Ni", "2e", 0, 0.5, 0.5], ["Ni", "2h", 0.5, 0.5, 0.3342], ["Ni", "4i", 0, 0.5, 0.1672]]}}, "values": {"formation_energy_eV_per_atom": -0.451, "energy_above_hull_meV_per_atom": 16, "cohesive_energy_eV_per_atom": 5.34, "band_gap_eV": 0.0, "states_at_fermi_level_per_eV_per_atom": 0.38, "unenhanced_sommerfeld_coefficient_mJ_per_K2_per_mol_of_atoms": 0.9, "density_g_per_cm3": 10.3, "volume_Å3_per_atom": 12.5, "magnetic_order": "ferromagnetic", "kind_of_order_is_decided_in_this_method": false, "net_moment_μB_per_formula_unit": 0.18, "formation_energy_with_spin_orbit_eV_per_atom": -0.455, "band_gap_with_spin_orbit_eV": 0.0, "states_at_fermi_level_with_spin_orbit_per_eV_per_atom": 0.39, "dimensions_of_bonding": 3, "is_polar": false, "nearest_neighbours_Å": {"Hf–Ni": 2.59, "Ni–Ni": 2.6, "Sc–Ni": 2.6}, "neighbours": {"Sc": "12 Ni (4 at 2.60 and 8 at 2.61 Å) [cuboctahedron]", "Hf": "12 Ni (4 at 2.59, 4 at 2.60 and 4 at 2.62 Å) [cuboctahedron]", "Ni1": "4 Sc at 2.60 Å and 8 Ni at 2.61 Å [cuboctahedron]", "Ni2": "8 Ni at 2.60 Å and 4 Hf at 2.62 Å [cuboctahedron]", "Ni3": "8 Ni (4 at 2.60 and 4 at 2.61 Å) and 4 Hf at 2.60 Å [cuboctahedron]", "Ni4": "2 Hf at 2.59 Å, 8 Ni (4 at 2.60 and 4 at 2.61 Å) and 2 Sc at 2.61 Å [cuboctahedron]"}, "shortest_distances_of_other_pairs_Å": {"Sc–Hf": 3.66, "Sc–Sc": 3.68, "Hf–Hf": 3.68}, "lowest_mixture_of_other_formulas": [{"formula": "HfNi3", "space_group": "P6_3/mmc", "share_of_atoms": 0.667, "formation_energy_eV_per_atom": -0.501}, {"formula": "ScNi3", "space_group": "R-3m", "share_of_atoms": 0.333, "formation_energy_eV_per_atom": -0.401, "structure_is_by_analogy": true}], "energy_above_that_mixture_meV_per_atom": 16}, "notes_on_the_results": {"notes": ["Another structure of this formula, one built by analogy in space group R-3m, lies 6 meV per atom below the crystal. That structure has a formation energy of −0.458 eV per atom and 12.5 Å³ per atom, and is listed with 12 atoms in its primitive cell. On its own mesh of k-points, that structure's gap is zero in r²SCAN.", "The relaxed crystal is itself among the listed phases, one from Alexandria.", "The magnetic order is undecided, since no order with opposed spins was tried. DFT often gives a metal weak moments that the real one lacks, so this one's may not be real."]}, "run_times": {"relaxation_and_ground_state": ["The learned potential PET-OMat, first guess at the structure, which DFT may not use (12 atoms): 10 s on 4 vCPUs (AMD EPYC).", "r²SCAN single point, 5 runs (12 atoms): from 13 s (200 k-points, light settings) to 30 s (588 k-points) on 4 vCPUs (AMD EPYC), summing to 1.8 min.", "r²SCAN single point (12 atoms, 588 k-points, spin-polarised): 16 s on 16 vCPUs (AMD EPYC).", "r²SCAN relaxation (12 atoms, 256 k-points, spin-polarised, 5 steps): 18 s on 16 vCPUs (AMD EPYC).", "r²SCAN single point with band energies (12 atoms, 588 k-points, bands at 149 k-points, spin-polarised): 29 s on 16 vCPUs (AMD EPYC).", "r²SCAN single point with density of states (12 atoms, 128 k-points, 1,024-point k-mesh for the density of states, spin-polarised): 21 s on 16 vCPUs (AMD EPYC).", "r²SCAN+SOC single point with density of states (12 atoms, 128 k-points, 1,024-point k-mesh for the density of states): 45 s on 16 vCPUs (AMD EPYC).", "Together these used 42 vCPU-minutes."]}}